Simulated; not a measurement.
{"formula": "RbKTi4(PO4)6", "space_group": "R-3", "property": "effective masses", "method": {"name": "r²SCAN without spin–orbit coupling or phonons, as the bare bands' conductivity masses, averaged over each edge's carriers at 300 K", "program": "The DFT code and BoltzTraP2 26.3.1"}, "notes": ["A carrier's mass is the harmonic mean over directions.", "The distance to the next band is the least at one k-point, among the states within 0.1 eV of the edge.", "Coordinates of k are in the reciprocal axes of the conventional cell.", "The remaining notes are on the crystal's structure and ground state.", "In a wide-gap oxide of Ti, V, Nb, Ta, Mo or W, the gap in r²SCAN is typically 0 to 15% below the measured edge of absorption, by our tests."], "caution": "Some of these results are doubtful; see the notes after them.", "structure": {"cell": {"a": 8.335, "c": 23.391}, "sites": [["Rb", "3a", 0, 0, 0], ["K", "3b", 0, 0, 0.5], ["Ti", "6c", 0, 0, 0.1514], ["Ti", "6c", 0, 0, 0.3511], ["P", "18f", 0.0007, 0.2816, 0.2493], ["O", "18f", 0.0062, 0.8184, 0.4025], ["O", "18f", 0.0537, 0.2103, 0.8973], ["O", "18f", 0.0738, 0.2145, 0.2002], ["O", "18f", 0.0458, 0.8384, 0.6968]], "relaxed_in": "r²SCAN", "starting_structure": "a calculated one from the Materials Project"}, "values": {"electron_mass_mₑ": 11, "electron_masses_by_direction_mₑ": {"in the ab plane": 12, "along c": 9.7}, "electron_density_of_states_mass_mₑ": 12, "effective_density_of_conduction_states_at_300_K_per_cm3": 1.1e+21, "conduction_bottom_at": "near k = (0, 0, 1)", "distance_to_the_next_conduction_band_eV": 0.0, "hole_mass_mₑ": 4.8, "hole_masses_by_direction_mₑ": {"in the ab plane": 3.6, "along c": 14}, "hole_density_of_states_mass_mₑ": 4.4, "effective_density_of_valence_states_at_300_K_per_cm3": 2.3e+20, "valence_top_at": "Γ", "distance_to_the_next_valence_band_eV": 0.03}, "ground_state": {"method": "r²SCAN", "program": "dft", "energy_above_hull_meV_per_atom": 0, "magnetic_order": "none"}, "notes_on_the_results": {"notes": ["A check of the slopes at some points suggests that the interpolation makes the electrons about 12% too heavy."], "on_the_method": {"known_error": "We have no test on bands as narrow as its electrons' and holes', whose masses depend strongly on the functional, and whose real carriers often hop as small polarons."}}, "run_times": {"this_property": ["r²SCAN single point with band energies, 5 runs (36 atoms, 25 k-points): from 9 s (bands at 23 k-points) to 91 s (bands at 320 k-points) on 16 vCPUs, summing to 4.4 min.", "r²SCAN single point with band energies (36 atoms, 25 k-points, bands at 1 k-point): 18 s on 4 vCPUs (Intel Xeon).", "BoltzTraP2, band interpolation and Boltzmann transport (36 atoms, 20 bands, 235 irreducible k-points): 6 s on 4 vCPUs (AMD EPYC).", "Together these used 72 vCPU-minutes."]}}